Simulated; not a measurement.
{"material": "amorphous Ga₀.₇Sc₀.₃O₁.₅ on GaN", "family": "amorphous insulators on GaN and silicon carbide", "design": {"channel": "GaN", "host": "Ga", "guest": "Sc", "share": 0.3, "nitrogen": 0}, "what": "one periodic stack of amorphous Ga₀.₇Sc₀.₃O₁.₅ and GaN(0001), with two interfaces", "formula": "Ga155Sc15H18N120O84", "method": "Quenched from the melt with the learned potential PET-MAD, and partly relaxed in r²SCAN with the channel's inner planes held. The barriers use this stack's line-up, HSE06 edges for the channel, and dielectric-dependent PBE0 edges for the vibrating glass. The channel is two mirrored halves, whose backs are capped with hydrogen and face each other across a gap.", "check_against_measurements": {"summary": "Barriers for holes were compared with 18 photoemission values from three groups, mostly of simple oxides on GaN. A change of insulator within one group's values was 0.63 eV off, against 1.03 eV for predicting no change, but among the metal oxides alone it was hardly better than predicting no change. Barriers for electrons failed the same check (1.6 eV off, no better than no change), and oxynitrides, the interface's own dipole and the other properties are unchecked.", "properties": {"barrier for holes": {"bar": "missed, with an error in a change of 0.63 eV, where 0.5 was allowed and predicting no change gives 1.03", "least_change_taken_as_resolved": "0.65 eV"}}, "failed": {"barrier for electrons": "an error in a change of 1.63 eV, against a bar of 0.50 and 1.60 for predicting no change"}}, "known_limit": "Against 12 measured cases on GaN and SiC, ten of this method's conduction edges were within about 0.8 eV, as often high as low. MgO's was about 3 eV too low, and that of an oxide of Al and Ti 1.5 eV too high. So a change in the barrier for electrons between insulators was no better than predicting none.", "caveats": ["By our own rule, a cell is partly crystallised if its cations' strongest Bragg peak is over half a perfect crystal's. Glassy ones have 0.15 to 0.4 of it, and some lie between.", "The hybrid's gaps of these glasses can miss those of real films by about 2 eV either way. Silica's is 9.9 eV against a measured 8.9 (Afanas'ev and Stesmans, 2000), and MgO's barriers on GaN are 2.3 eV for holes and 0.1 for electrons, against a measured 1.2 and 2.8 (Supardan and colleagues, 2019)."], "against_photoemission": "This very pair wasn't compared. In the check's Ga₂O₃ on GaN, the insulator's conduction edge over the channel's valence edge is 0.38 eV below one group's measured value, and the barrier for holes is within 0.1 eV of one group's measured value. This design may miss by another amount.", "quench_ps": 13.8, "partly_crystallised": false, "strongest_bragg_peak_of_the_cations": 0.365, "barriers_ev": {"electrons": 0.665, "holes": 1.319}, "r2scan_gap_at_one_k_point_ev": 2.205, "largest_force_left_ev_angstrom": 0.1, "structure_from_learned_potential": {"lattice_angstrom": [[9.567, 5.524, 0.0], [-9.567, 5.524, 0.0], [0.0, 0.0, 46.023]], "sites_fractional": [["Ga", 0.0073, 0.5044, 0.6072], ["Ga", 0.1709, 0.8358, 0.6095], ["Ga", 0.9991, 0.9982, 0.6105], ["Ga", 0.1684, 0.3335, 0.6085], ["Ga", 0.3339, 0.6675, 0.6094], ["Ga", 0.3363, 0.1672, 0.6086], ["Ga", 0.4997, 0.5025, 0.6088], ["Ga", 0.6675, 0.8334, 0.6108], ["Ga", 0.502, 0.0017, 0.6105], ["Ga", 0.6731, 0.3392, 0.6078], ["Ga", 0.8364, 0.665, 0.6081], ["Ga", 0.8367, 0.1675, 0.6098], ["N", 0.1727, 0.6723, 0.5944], ["N", 0.3373, 0.0015, 0.5954], ["N", 0.1671, 0.1643, 0.5961], ["N", 0.3328, 0.5012, 0.595], ["N", 0.5024, 0.8351, 0.5966], ["N", 0.5028, 0.3358, 0.5954], ["N", 0.6687, 0.6679, 0.5959], ["N", 0.8332, 0.9992, 0.5959], ["N", 0.669, 0.1677, 0.5965], ["N", 0.8387, 0.5021, 0.5939], ["N", 0.0034, 0.8352, 0.5961], ["N", 0.0016, 0.3335, 0.5952], ["Ga", 0.1679, 0.6679, 0.5527], ["Ga", 0.334, 0.9999, 0.5532], ["Ga", 0.1664, 0.1659, 0.5534], ["Ga", 0.3331, 0.5003, 0.5529], ["Ga", 0.5005, 0.8336, 0.5537], ["Ga", 0.5002, 0.3337, 0.553], ["Ga", 0.6668, 0.6671, 0.5533], ["Ga", 0.8331, 0.9996, 0.5535], ["Ga", 0.6669, 0.1663, 0.5535], ["Ga", 0.834, 0.5004, 0.5523], ["Ga", 0.0009, 0.834, 0.5534], ["Ga", 0.9999, 0.333, 0.553], ["N", 0.0, 0.5, 0.5393], ["N", 0.1667, 0.8333, 0.5393], ["N", 0.0, 0.0, 0.5393], ["N", 0.1667, 0.3333, 0.5393], ["N", 0.3333, 0.6667, 0.5393], ["N", 0.3333, 0.1667, 0.5393], ["N", 0.5, 0.5, 0.5393], ["N", 0.6667, 0.8333, 0.5393], ["N", 0.5, 0.0, 0.5393], ["N", 0.6667, 0.3333, 0.5393], ["N", 0.8333, 0.6667, 0.5393], ["N", 0.8333, 0.1667, 0.5393], ["Ga", 0.0, 0.5, 0.4968], ["Ga", 0.1667, 0.8333, 0.4968], ["Ga", 0.0, 0.0, 0.4968], ["Ga", 0.1667, 0.3333, 0.4968], ["Ga", 0.3333, 0.6667, 0.4968], ["Ga", 0.3333, 0.1667, 0.4968], ["Ga", 0.5, 0.5, 0.4968], ["Ga", 0.6667, 0.8333, 0.4968], ["Ga", 0.5, 0.0, 0.4968], ["Ga", 0.6667, 0.3333, 0.4968], ["Ga", 0.8333, 0.6667, 0.4968], ["Ga", 0.8333, 0.1667, 0.4968], ["N", 0.1667, 0.6667, 0.4829], ["N", 0.3333, 1.0, 0.4829], ["N", 0.1667, 0.1667, 0.4829], ["N", 0.3333, 0.5, 0.4829], ["N", 0.5, 0.8333, 0.4829], ["N", 0.5, 0.3333, 0.4829], ["N", 0.6667, 0.6667, 0.4829], ["N", 0.8333, 1.0, 0.4829], ["N", 0.6667, 0.1667, 0.4829], ["N", 0.8333, 0.5, 0.4829], ["N", 0.0, 0.8333, 0.4829], ["N", 1.0, 0.3333, 0.4829], ["Ga", 0.1667, 0.6667, 0.4404], ["Ga", 0.3333, 1.0, 0.4404], ["Ga", 0.1667, 0.1667, 0.4404], ["Ga", 0.3333, 0.5, 0.4404], ["Ga", 0.5, 0.8333, 0.4404], ["Ga", 0.5, 0.3333, 0.4404], ["Ga", 0.6667, 0.6667, 0.4404], ["Ga", 0.8333, 1.0, 0.4404], ["Ga", 0.6667, 0.1667, 0.4404], ["Ga", 0.8333, 0.5, 0.4404], ["Ga", 0.0, 0.8333, 0.4404], ["Ga", 1.0, 0.3333, 0.4404], ["N", 0.0, 0.5, 0.4264], ["N", 0.1667, 0.8333, 0.4264], ["N", 0.0, 0.0, 0.4264], ["N", 0.1667, 0.3333, 0.4264], ["N", 0.3333, 0.6667, 0.4264], ["N", 0.3333, 0.1667, 0.4264], ["N", 0.5, 0.5, 0.4264], ["N", 0.6667, 0.8333, 0.4264], ["N", 0.5, 0.0, 0.4264], ["N", 0.6667, 0.3333, 0.4264], ["N", 0.8333, 0.6667, 0.4264], ["N", 0.8333, 0.1667, 0.4264], ["Ga", 0.0, 0.5, 0.3839], ["Ga", 0.1667, 0.8333, 0.3839], ["Ga", 0.0, 0.0, 0.3839], ["Ga", 0.1667, 0.3333, 0.3839], ["Ga", 0.3333, 0.6667, 0.3839], ["Ga", 0.3333, 0.1667, 0.3839], ["Ga", 0.5, 0.5, 0.3839], ["Ga", 0.6667, 0.8333, 0.3839], ["Ga", 0.5, 0.0, 0.3839], ["Ga", 0.6667, 0.3333, 0.3839], ["Ga", 0.8333, 0.6667, 0.3839], ["Ga", 0.8333, 0.1667, 0.3839], ["N", 0.1667, 0.6667, 0.37], ["N", 0.3333, 1.0, 0.37], ["N", 0.1667, 0.1667, 0.37], ["N", 0.3333, 0.5, 0.37], ["N", 0.5, 0.8333, 0.37], ["N", 0.5, 0.3333, 0.37], ["N", 0.6667, 0.6667, 0.37], ["N", 0.8333, 1.0, 0.37], ["N", 0.6667, 0.1667, 0.37], ["N", 0.8333, 0.5, 0.37], ["N", 0.0, 0.8333, 0.37], ["N", 1.0, 0.3333, 0.37], ["H", 0.3333, 1.0, 0.3478], ["H", 0.1667, 0.1667, 0.3478], ["H", 0.3333, 0.5, 0.3478], ["H", 0.5, 0.8333, 0.3478], ["H", 0.6667, 0.6667, 0.3478], ["H", 0.6667, 0.1667, 0.3478], ["H", 0.8333, 0.5, 0.3478], ["H", 0.0, 0.8333, 0.3478], ["H", 1.0, 0.3333, 0.3478], ["Ga", 0.9973, 0.4971, 0.9992], ["Ga", 0.1588, 0.8277, 0.0051], ["Ga", 0.9928, 0.9974, 0.0016], ["Ga", 0.1639, 0.3318, 0.9999], ["Ga", 0.3337, 0.6593, 0.9968], ["Ga", 0.3257, 0.1645, 0.9996], ["Ga", 0.5003, 0.4995, 0.9979], ["Ga", 0.6639, 0.8333, 0.9982], ["Ga", 0.4978, 0.0002, 0.0018], ["Ga", 0.6637, 0.3299, 0.0], ["Ga", 0.8309, 0.6658, 0.9992], ["Ga", 0.8294, 0.1653, 0.0008], ["N", 0.1671, 0.6609, 0.0132], ["N", 0.3283, 0.9988, 0.0151], ["N", 0.1605, 0.1637, 0.0142], ["N", 0.3335, 0.4962, 0.0136], ["N", 0.4959, 0.8296, 0.0126], ["N", 0.4961, 0.3307, 0.0127], ["N", 0.6652, 0.6679, 0.0131], ["N", 0.8263, 0.9977, 0.0142], ["N", 0.6645, 0.1662, 0.015], ["N", 0.8309, 0.499, 0.0134], ["N", 0.9923, 0.831, 0.0154], ["N", 0.9969, 0.3315, 0.014], ["Ga", 0.1675, 0.6644, 0.0561], ["Ga", 0.3335, 0.001, 0.057], ["Ga", 0.1663, 0.1666, 0.0564], ["Ga", 0.3339, 0.4998, 0.0558], ["Ga", 0.4993, 0.832, 0.0556], ["Ga", 0.4995, 0.3335, 0.0556], ["Ga", 0.6665, 0.667, 0.0556], ["Ga", 0.8317, 0.9993, 0.0565], ["Ga", 0.6668, 0.1671, 0.0568], ["Ga", 0.8334, 0.5002, 0.0559], ["Ga", 0.9979, 0.8328, 0.0573], ["Ga", 0.9999, 0.3332, 0.0562], ["N", 0.0, 0.5, 0.0703], ["N", 0.1667, 0.8333, 0.0703], ["N", 0.0, 0.0, 0.0703], ["N", 0.1667, 0.3333, 0.0703], ["N", 0.3333, 0.6667, 0.0703], ["N", 0.3333, 0.1667, 0.0703], ["N", 0.5, 0.5, 0.0703], ["N", 0.6667, 0.8333, 0.0703], ["N", 0.5, 0.0, 0.0703], ["N", 0.6667, 0.3333, 0.0703], ["N", 0.8333, 0.6667, 0.0703], ["N", 0.8333, 0.1667, 0.0703], ["Ga", 0.0, 0.5, 0.1129], ["Ga", 0.1667, 0.8333, 0.1129], ["Ga", 0.0, 0.0, 0.1129], ["Ga", 0.1667, 0.3333, 0.1129], ["Ga", 0.3333, 0.6667, 0.1129], ["Ga", 0.3333, 0.1667, 0.1129], ["Ga", 0.5, 0.5, 0.1129], ["Ga", 0.6667, 0.8333, 0.1129], ["Ga", 0.5, 0.0, 0.1129], ["Ga", 0.6667, 0.3333, 0.1129], ["Ga", 0.8333, 0.6667, 0.1129], ["Ga", 0.8333, 0.1667, 0.1129], ["N", 0.1667, 0.6667, 0.1268], ["N", 0.3333, 1.0, 0.1268], ["N", 0.1667, 0.1667, 0.1268], ["N", 0.3333, 0.5, 0.1268], ["N", 0.5, 0.8333, 0.1268], ["N", 0.5, 0.3333, 0.1268], ["N", 0.6667, 0.6667, 0.1268], ["N", 0.8333, 1.0, 0.1268], ["N", 0.6667, 0.1667, 0.1268], ["N", 0.8333, 0.5, 0.1268], ["N", 0.0, 0.8333, 0.1268], ["N", 1.0, 0.3333, 0.1268], ["Ga", 0.1667, 0.6667, 0.1693], ["Ga", 0.3333, 1.0, 0.1693], ["Ga", 0.1667, 0.1667, 0.1693], ["Ga", 0.3333, 0.5, 0.1693], ["Ga", 0.5, 0.8333, 0.1693], ["Ga", 0.5, 0.3333, 0.1693], ["Ga", 0.6667, 0.6667, 0.1693], ["Ga", 0.8333, 1.0, 0.1693], ["Ga", 0.6667, 0.1667, 0.1693], ["Ga", 0.8333, 0.5, 0.1693], ["Ga", 0.0, 0.8333, 0.1693], ["Ga", 1.0, 0.3333, 0.1693], ["N", 0.0, 0.5, 0.1832], ["N", 0.1667, 0.8333, 0.1832], ["N", 0.0, 0.0, 0.1832], ["N", 0.1667, 0.3333, 0.1832], ["N", 0.3333, 0.6667, 0.1832], ["N", 0.3333, 0.1667, 0.1832], ["N", 0.5, 0.5, 0.1832], ["N", 0.6667, 0.8333, 0.1832], ["N", 0.5, 0.0, 0.1832], ["N", 0.6667, 0.3333, 0.1832], ["N", 0.8333, 0.6667, 0.1832], ["N", 0.8333, 0.1667, 0.1832], ["Ga", 0.0, 0.5, 0.2257], ["Ga", 0.1667, 0.8333, 0.2257], ["Ga", 0.0, 0.0, 0.2257], ["Ga", 0.1667, 0.3333, 0.2257], ["Ga", 0.3333, 0.6667, 0.2257], ["Ga", 0.3333, 0.1667, 0.2257], ["Ga", 0.5, 0.5, 0.2257], ["Ga", 0.6667, 0.8333, 0.2257], ["Ga", 0.5, 0.0, 0.2257], ["Ga", 0.6667, 0.3333, 0.2257], ["Ga", 0.8333, 0.6667, 0.2257], ["Ga", 0.8333, 0.1667, 0.2257], ["N", 0.1667, 0.6667, 0.2396], ["N", 0.3333, 1.0, 0.2396], ["N", 0.1667, 0.1667, 0.2396], ["N", 0.3333, 0.5, 0.2396], ["N", 0.5, 0.8333, 0.2396], ["N", 0.5, 0.3333, 0.2396], ["N", 0.6667, 0.6667, 0.2396], ["N", 0.8333, 1.0, 0.2396], ["N", 0.6667, 0.1667, 0.2396], ["N", 0.8333, 0.5, 0.2396], ["N", 0.0, 0.8333, 0.2396], ["N", 1.0, 0.3333, 0.2396], ["H", 0.3333, 1.0, 0.2618], ["H", 0.1667, 0.1667, 0.2618], ["H", 0.3333, 0.5, 0.2618], ["H", 0.5, 0.8333, 0.2618], ["H", 0.6667, 0.6667, 0.2618], ["H", 0.6667, 0.1667, 0.2618], ["H", 0.8333, 0.5, 0.2618], ["H", 0.0, 0.8333, 0.2618], ["H", 1.0, 0.3333, 0.2618], ["O", 0.3835, 0.909, 0.8146], ["O", 0.8364, 0.4172, 0.8021], ["O", 0.3235, 0.4688, 0.7498], ["O", 0.8493, 0.6738, 0.9588], ["Ga", 0.1901, 0.9382, 0.8937], ["Ga", 0.8249, 0.3126, 0.9404], ["Ga", 0.2507, 0.4713, 0.9311], ["O", 0.9595, 0.2193, 0.8028], ["Sc", 0.5027, 0.339, 0.6685], ["Sc", 0.5061, 0.8288, 0.6775], ["Ga", 0.0016, 0.4894, 0.7165], ["O", 0.9176, 0.4045, 0.7515], ["Ga", 0.049, 0.4254, 0.8716], ["Ga", 0.8328, 0.035, 0.7933], ["Ga", 0.8112, 0.7179, 0.7316], ["O", 0.6262, 0.4191, 0.747], ["O", 0.7784, 0.9378, 0.8975], ["Ga", 0.7088, 0.2518, 0.8719], ["O", 0.0201, 0.7187, 0.811], ["O", 0.0064, 0.6394, 0.6951], ["Ga", 0.4206, 0.5858, 0.8672], ["O", 0.6596, 0.8201, 0.6515], ["O", 0.6947, 0.55, 0.81], ["Ga", 0.8651, 0.5155, 0.6671], ["Ga", 0.9947, 0.8347, 0.9421], ["Sc", 0.8111, 0.7971, 0.6708], ["Sc", 0.1892, 0.7187, 0.835], ["O", 0.974, 0.1643, 0.9183], ["O", 0.7134, 0.4119, 0.8549], ["O", 0.8808, 0.2535, 0.8665], ["Sc", 0.5624, 0.0983, 0.8059], ["O", 0.3325, 0.6729, 0.8493], ["O", 0.1921, 0.8703, 0.8579], ["Ga", 0.1669, 0.6833, 0.6703], ["O", 0.087, 0.9913, 0.9161], ["O", 0.3328, 0.0388, 0.7072], ["Sc", 0.5302, 0.1687, 0.9293], ["O", 0.4783, 0.0203, 0.963], ["O", 0.1598, 0.6844, 0.7474], ["O", 0.1396, 0.8276, 0.9651], ["Sc", 0.531, 0.5336, 0.727], ["Ga", 0.1069, 0.2367, 0.8298], ["O", 0.5369, 0.3329, 0.9094], ["O", 0.0539, 0.1919, 0.7039], ["Ga", 0.9838, 0.3903, 0.789], ["Ga", 0.068, 0.7469, 0.7724], ["O", 0.4716, 0.2269, 0.812], ["Ga", 0.1374, 0.1655, 0.9361], ["O", 0.0817, 0.1423, 0.7565], ["O", 0.2955, 0.1368, 0.9593], ["O", 0.1708, 0.3792, 0.8557], ["O", 0.1607, 0.3224, 0.6487], ["O", 0.5721, 0.2469, 0.695], ["Ga", 0.3069, 0.4785, 0.7912], ["O", 0.659, 0.9838, 0.8063], ["O", 0.1657, 0.3227, 0.9603], ["O", 0.3367, 0.2196, 0.7519], ["O", 0.1983, 0.849, 0.6497], ["O", 0.5678, 0.1134, 0.7588], ["Sc", 0.3136, 0.4876, 0.6732], ["Ga", 0.5622, 0.394, 0.8322], ["Ga", 0.3843, 0.3098, 0.8892], ["O", 0.8431, 0.459, 0.9142], ["Sc", 0.4988, 0.2174, 0.7346], ["O", 0.316, 0.7918, 0.6966], ["O", 0.4121, 0.5956, 0.9068], ["O", 0.989, 0.4734, 0.9593], ["O", 0.46, 0.6489, 0.7021], ["O", 0.9674, 0.9869, 0.961], ["O", 0.6923, 0.3642, 0.6479], ["O", 0.8404, 0.8705, 0.8008], ["O", 0.6608, 0.6944, 0.7543], ["Ga", 0.2049, 0.1081, 0.7792], ["O", 0.8725, 0.7522, 0.8551], ["O", 0.8478, 0.1692, 0.6503], ["Ga", 0.5432, 0.6707, 0.9376], ["O", 0.1678, 0.5032, 0.7022], ["O", 0.355, 0.6308, 0.9576], ["O", 0.3268, 0.6617, 0.6501], ["O", 0.4535, 0.4366, 0.8574], ["O", 0.644, 0.008, 0.7011], ["Ga", 0.7436, 0.7714, 0.8789], ["Sc", 0.5016, 0.8075, 0.8254], ["Ga", 0.3437, 0.0058, 0.6688], ["O", 0.155, 0.0282, 0.8155], ["Ga", 0.9422, 0.0513, 0.73], ["O", 0.1661, 0.5221, 0.7963], ["O", 0.4699, 0.4836, 0.6482], ["O", 0.3747, 0.3653, 0.701], ["Sc", 0.3124, 0.6403, 0.7319], ["O", 0.6957, 0.1863, 0.9101], ["O", 0.8544, 0.3693, 0.6922], ["Ga", 0.9087, 0.1079, 0.8812], ["O", 0.2574, 0.3181, 0.9122], ["O", 0.8919, 0.6508, 0.756], ["O", 0.3538, 0.9919, 0.9137], ["Sc", 0.2998, 0.8909, 0.735], ["O", 0.2937, 0.136, 0.8728], ["O", 0.5416, 0.5223, 0.9586], ["Ga", 0.0259, 0.5835, 0.9246], ["O", 0.0237, 0.5402, 0.646], ["Ga", 0.2996, 0.9691, 0.9518], ["Ga", 0.98, 0.8978, 0.8304], ["Sc", 0.6921, 0.505, 0.9316], ["O", 0.9735, 0.9935, 0.651], ["O", 0.6664, 0.8443, 0.9566], ["O", 0.9815, 0.0657, 0.8483], ["Sc", 0.3372, 0.058, 0.8398], ["O", 0.8097, 0.1539, 0.9606], ["O", 0.2507, 0.2986, 0.8029], ["O", 0.1753, 0.9311, 0.762], ["O", 0.4804, 0.6412, 0.8004], ["O", 0.5972, 0.74, 0.8543], ["Ga", 0.0069, 0.1687, 0.6648], ["O", 0.0583, 0.753, 0.9128], ["O", 0.6725, 0.3272, 0.9595], ["Sc", 0.7019, 0.1899, 0.677], ["O", 0.8425, 0.6614, 0.6483], ["O", 0.5644, 0.116, 0.8501], ["O", 0.6825, 0.6603, 0.9109], ["Ga", 0.6185, 0.9911, 0.7412], ["O", 0.4485, 0.8354, 0.7473], ["O", 0.3601, 0.1628, 0.6486], ["O", 0.5044, 0.0034, 0.652], ["O", 0.7951, 0.03, 0.7529], ["O", 0.1213, 0.5002, 0.9081], ["O", 0.7032, 0.6179, 0.6996], ["Ga", 0.6713, 0.6901, 0.7944], ["Ga", 0.2302, 0.2798, 0.7308], ["Ga", 0.822, 0.0091, 0.939], ["O", 0.8938, 0.8853, 0.712], ["Ga", 0.7848, 0.46, 0.7666], ["Ga", 0.8647, 0.5619, 0.8341], ["O", 0.0165, 0.553, 0.8523]]}, "structure_after_r2scan": {"lattice_angstrom": [[9.567, 5.524, 0.0], [-9.567, 5.524, 0.0], [0.0, 0.0, 46.023]], "sites_fractional": [["Ga", 0.0083, 0.5057, 0.6075], ["Ga", 0.1715, 0.8361, 0.6102], ["Ga", 0.0002, 1.0, 0.6108], ["Ga", 0.1695, 0.3351, 0.6087], ["Ga", 0.3351, 0.6692, 0.6098], ["Ga", 0.3366, 0.1672, 0.6091], ["Ga", 0.5006, 0.5034, 0.609], ["Ga", 0.6687, 0.8347, 0.6111], ["Ga", 0.5025, 0.0028, 0.6109], ["Ga", 0.6739, 0.3404, 0.608], ["Ga", 0.8374, 0.6664, 0.6086], ["Ga", 0.8375, 0.1686, 0.61], ["N", 0.1738, 0.6735, 0.5947], ["N", 0.3376, 0.0018, 0.5957], ["N", 0.1683, 0.166, 0.5963], ["N", 0.3339, 0.5029, 0.5952], ["N", 0.5036, 0.8366, 0.5969], ["N", 0.503, 0.3361, 0.5956], ["N", 0.6698, 0.6691, 0.5961], ["N", 0.8343, 0.0004, 0.596], ["N", 0.6697, 0.1687, 0.5967], ["N", 0.8398, 0.5036, 0.5942], ["N", 0.0046, 0.8366, 0.5964], ["N", 0.0026, 0.3349, 0.5953], ["Ga", 0.1682, 0.6682, 0.5529], ["Ga", 0.334, 0.9999, 0.5534], ["Ga", 0.1666, 0.1661, 0.5535], ["Ga", 0.3332, 0.5006, 0.5531], ["Ga", 0.5007, 0.8339, 0.5539], ["Ga", 0.5002, 0.3337, 0.5532], ["Ga", 0.6671, 0.6674, 0.5535], ["Ga", 0.8332, 0.9997, 0.5536], ["Ga", 0.6669, 0.1664, 0.5537], ["Ga", 0.8342, 0.5007, 0.5524], ["Ga", 0.0011, 0.8343, 0.5537], ["Ga", 0.0001, 0.3333, 0.5531], ["N", 0.0, 0.5, 0.5393], ["N", 0.1667, 0.8333, 0.5393], ["N", 0.0, 0.0, 0.5393], ["N", 0.1667, 0.3333, 0.5393], ["N", 0.3333, 0.6667, 0.5393], ["N", 0.3333, 0.1667, 0.5393], ["N", 0.5, 0.5, 0.5393], ["N", 0.6667, 0.8333, 0.5393], ["N", 0.5, 0.0, 0.5393], ["N", 0.6667, 0.3333, 0.5393], ["N", 0.8333, 0.6667, 0.5393], ["N", 0.8333, 0.1667, 0.5393], ["Ga", 0.0, 0.5, 0.4968], ["Ga", 0.1667, 0.8333, 0.4968], ["Ga", 0.0, 0.0, 0.4968], ["Ga", 0.1667, 0.3333, 0.4968], ["Ga", 0.3333, 0.6667, 0.4968], ["Ga", 0.3333, 0.1667, 0.4968], ["Ga", 0.5, 0.5, 0.4968], ["Ga", 0.6667, 0.8333, 0.4968], ["Ga", 0.5, 0.0, 0.4968], ["Ga", 0.6667, 0.3333, 0.4968], ["Ga", 0.8333, 0.6667, 0.4968], ["Ga", 0.8333, 0.1667, 0.4968], ["N", 0.1667, 0.6667, 0.4829], ["N", 0.3333, 1.0, 0.4829], ["N", 0.1667, 0.1667, 0.4829], ["N", 0.3333, 0.5, 0.4829], ["N", 0.5, 0.8333, 0.4829], ["N", 0.5, 0.3333, 0.4829], ["N", 0.6667, 0.6667, 0.4829], ["N", 0.8333, 1.0, 0.4829], ["N", 0.6667, 0.1667, 0.4829], ["N", 0.8333, 0.5, 0.4829], ["N", 0.0, 0.8333, 0.4829], ["N", 1.0, 0.3333, 0.4829], ["Ga", 0.1667, 0.6667, 0.4404], ["Ga", 0.3333, 1.0, 0.4404], ["Ga", 0.1667, 0.1667, 0.4404], ["Ga", 0.3333, 0.5, 0.4404], ["Ga", 0.5, 0.8333, 0.4404], ["Ga", 0.5, 0.3333, 0.4404], ["Ga", 0.6667, 0.6667, 0.4404], ["Ga", 0.8333, 1.0, 0.4404], ["Ga", 0.6667, 0.1667, 0.4404], ["Ga", 0.8333, 0.5, 0.4404], ["Ga", 0.0, 0.8333, 0.4404], ["Ga", 1.0, 0.3333, 0.4404], ["N", 0.0, 0.5, 0.4264], ["N", 0.1667, 0.8333, 0.4264], ["N", 0.0, 0.0, 0.4264], ["N", 0.1667, 0.3333, 0.4264], ["N", 0.3333, 0.6667, 0.4264], ["N", 0.3333, 0.1667, 0.4264], ["N", 0.5, 0.5, 0.4264], ["N", 0.6667, 0.8333, 0.4264], ["N", 0.5, 0.0, 0.4264], ["N", 0.6667, 0.3333, 0.4264], ["N", 0.8333, 0.6667, 0.4264], ["N", 0.8333, 0.1667, 0.4264], ["Ga", 0.0, 0.5, 0.3839], ["Ga", 0.1667, 0.8333, 0.3839], ["Ga", 0.0, 0.0, 0.3839], ["Ga", 0.1667, 0.3333, 0.3839], ["Ga", 0.3333, 0.6667, 0.3839], ["Ga", 0.3333, 0.1667, 0.3839], ["Ga", 0.5, 0.5, 0.3839], ["Ga", 0.6667, 0.8333, 0.3839], ["Ga", 0.5, 0.0, 0.3839], ["Ga", 0.6667, 0.3333, 0.3839], ["Ga", 0.8333, 0.6667, 0.3839], ["Ga", 0.8333, 0.1667, 0.3839], ["N", 0.1667, 0.6667, 0.37], ["N", 0.3333, 1.0, 0.37], ["N", 0.1667, 0.1667, 0.37], ["N", 0.3333, 0.5, 0.37], ["N", 0.5, 0.8333, 0.37], ["N", 0.5, 0.3333, 0.37], ["N", 0.6667, 0.6667, 0.37], ["N", 0.8333, 1.0, 0.37], ["N", 0.6667, 0.1667, 0.37], ["N", 0.8333, 0.5, 0.37], ["N", 0.0, 0.8333, 0.37], ["N", 1.0, 0.3333, 0.37], ["H", 0.3333, 1.0, 0.3478], ["H", 0.1667, 0.1667, 0.3478], ["H", 0.3333, 0.5, 0.3478], ["H", 0.5, 0.8333, 0.3478], ["H", 0.6667, 0.6667, 0.3478], ["H", 0.6667, 0.1667, 0.3478], ["H", 0.8333, 0.5, 0.3478], ["H", 0.0, 0.8333, 0.3478], ["H", 1.0, 0.3333, 0.3478], ["Ga", 0.9971, 0.4963, 0.9992], ["Ga", 0.1591, 0.8273, 0.005], ["Ga", 0.9926, 0.9966, 0.0017], ["Ga", 0.164, 0.3317, 0.9999], ["Ga", 0.3342, 0.6587, 0.9968], ["Ga", 0.3247, 0.1643, 1.0], ["Ga", 0.5007, 0.4992, 0.9979], ["Ga", 0.664, 0.833, 0.9981], ["Ga", 0.4973, 0.0002, 0.0018], ["Ga", 0.6636, 0.3289, 0.9998], ["Ga", 0.8308, 0.6649, 0.9993], ["Ga", 0.8295, 0.1644, 0.0009], ["N", 0.1673, 0.6606, 0.013], ["N", 0.3279, 0.9987, 0.0152], ["N", 0.1597, 0.1635, 0.0144], ["N", 0.3339, 0.4958, 0.0136], ["N", 0.496, 0.8297, 0.0125], ["N", 0.4964, 0.3302, 0.0126], ["N", 0.6654, 0.6677, 0.0131], ["N", 0.8264, 0.9971, 0.0142], ["N", 0.6646, 0.1656, 0.0149], ["N", 0.8306, 0.498, 0.0134], ["N", 0.9925, 0.8304, 0.0154], ["N", 0.9969, 0.3311, 0.014], ["Ga", 0.1674, 0.6643, 0.056], ["Ga", 0.3333, 0.0009, 0.057], ["Ga", 0.166, 0.1667, 0.0565], ["Ga", 0.3339, 0.4996, 0.0557], ["Ga", 0.4993, 0.832, 0.0555], ["Ga", 0.4996, 0.3335, 0.0556], ["Ga", 0.6666, 0.6671, 0.0556], ["Ga", 0.8317, 0.9993, 0.0565], ["Ga", 0.6668, 0.1671, 0.0568], ["Ga", 0.8332, 0.5, 0.0559], ["Ga", 0.9979, 0.8328, 0.0572], ["Ga", 0.9999, 0.3331, 0.0562], ["N", 0.0, 0.5, 0.0703], ["N", 0.1667, 0.8333, 0.0703], ["N", 0.0, 0.0, 0.0703], ["N", 0.1667, 0.3333, 0.0703], ["N", 0.3333, 0.6667, 0.0703], ["N", 0.3333, 0.1667, 0.0703], ["N", 0.5, 0.5, 0.0703], ["N", 0.6667, 0.8333, 0.0703], ["N", 0.5, 0.0, 0.0703], ["N", 0.6667, 0.3333, 0.0703], ["N", 0.8333, 0.6667, 0.0703], ["N", 0.8333, 0.1667, 0.0703], ["Ga", 0.0, 0.5, 0.1129], ["Ga", 0.1667, 0.8333, 0.1129], ["Ga", 0.0, 0.0, 0.1129], ["Ga", 0.1667, 0.3333, 0.1129], ["Ga", 0.3333, 0.6667, 0.1129], ["Ga", 0.3333, 0.1667, 0.1129], ["Ga", 0.5, 0.5, 0.1129], ["Ga", 0.6667, 0.8333, 0.1129], ["Ga", 0.5, 0.0, 0.1129], ["Ga", 0.6667, 0.3333, 0.1129], ["Ga", 0.8333, 0.6667, 0.1129], ["Ga", 0.8333, 0.1667, 0.1129], ["N", 0.1667, 0.6667, 0.1268], ["N", 0.3333, 1.0, 0.1268], ["N", 0.1667, 0.1667, 0.1268], ["N", 0.3333, 0.5, 0.1268], ["N", 0.5, 0.8333, 0.1268], ["N", 0.5, 0.3333, 0.1268], ["N", 0.6667, 0.6667, 0.1268], ["N", 0.8333, 1.0, 0.1268], ["N", 0.6667, 0.1667, 0.1268], ["N", 0.8333, 0.5, 0.1268], ["N", 0.0, 0.8333, 0.1268], ["N", 1.0, 0.3333, 0.1268], ["Ga", 0.1667, 0.6667, 0.1693], ["Ga", 0.3333, 1.0, 0.1693], ["Ga", 0.1667, 0.1667, 0.1693], ["Ga", 0.3333, 0.5, 0.1693], ["Ga", 0.5, 0.8333, 0.1693], ["Ga", 0.5, 0.3333, 0.1693], ["Ga", 0.6667, 0.6667, 0.1693], ["Ga", 0.8333, 1.0, 0.1693], ["Ga", 0.6667, 0.1667, 0.1693], ["Ga", 0.8333, 0.5, 0.1693], ["Ga", 0.0, 0.8333, 0.1693], ["Ga", 1.0, 0.3333, 0.1693], ["N", 0.0, 0.5, 0.1832], ["N", 0.1667, 0.8333, 0.1832], ["N", 0.0, 0.0, 0.1832], ["N", 0.1667, 0.3333, 0.1832], ["N", 0.3333, 0.6667, 0.1832], ["N", 0.3333, 0.1667, 0.1832], ["N", 0.5, 0.5, 0.1832], ["N", 0.6667, 0.8333, 0.1832], ["N", 0.5, 0.0, 0.1832], ["N", 0.6667, 0.3333, 0.1832], ["N", 0.8333, 0.6667, 0.1832], ["N", 0.8333, 0.1667, 0.1832], ["Ga", 0.0, 0.5, 0.2257], ["Ga", 0.1667, 0.8333, 0.2257], ["Ga", 0.0, 0.0, 0.2257], ["Ga", 0.1667, 0.3333, 0.2257], ["Ga", 0.3333, 0.6667, 0.2257], ["Ga", 0.3333, 0.1667, 0.2257], ["Ga", 0.5, 0.5, 0.2257], ["Ga", 0.6667, 0.8333, 0.2257], ["Ga", 0.5, 0.0, 0.2257], ["Ga", 0.6667, 0.3333, 0.2257], ["Ga", 0.8333, 0.6667, 0.2257], ["Ga", 0.8333, 0.1667, 0.2257], ["N", 0.1667, 0.6667, 0.2396], ["N", 0.3333, 1.0, 0.2396], ["N", 0.1667, 0.1667, 0.2396], ["N", 0.3333, 0.5, 0.2396], ["N", 0.5, 0.8333, 0.2396], ["N", 0.5, 0.3333, 0.2396], ["N", 0.6667, 0.6667, 0.2396], ["N", 0.8333, 1.0, 0.2396], ["N", 0.6667, 0.1667, 0.2396], ["N", 0.8333, 0.5, 0.2396], ["N", 0.0, 0.8333, 0.2396], ["N", 1.0, 0.3333, 0.2396], ["H", 0.3333, 1.0, 0.2618], ["H", 0.1667, 0.1667, 0.2618], ["H", 0.3333, 0.5, 0.2618], ["H", 0.5, 0.8333, 0.2618], ["H", 0.6667, 0.6667, 0.2618], ["H", 0.6667, 0.1667, 0.2618], ["H", 0.8333, 0.5, 0.2618], ["H", 0.0, 0.8333, 0.2618], ["H", 1.0, 0.3333, 0.2618], ["O", 0.3874, 0.909, 0.8152], ["O", 0.8494, 0.432, 0.8024], ["O", 0.3245, 0.475, 0.7497], ["O", 0.8498, 0.6698, 0.959], ["Ga", 0.1878, 0.9317, 0.8937], ["Ga", 0.8273, 0.3102, 0.9403], ["Ga", 0.2532, 0.4699, 0.9311], ["O", 0.9666, 0.2254, 0.8034], ["Sc", 0.5035, 0.3397, 0.6685], ["Sc", 0.5088, 0.8318, 0.6779], ["Ga", 0.9999, 0.4848, 0.7159], ["O", 0.9258, 0.4131, 0.7519], ["Ga", 0.0559, 0.4285, 0.871], ["Ga", 0.8388, 0.0401, 0.7946], ["Ga", 0.8164, 0.7262, 0.7321], ["O", 0.6376, 0.4273, 0.7471], ["O", 0.7816, 0.9366, 0.8974], ["Ga", 0.7157, 0.2549, 0.8717], ["O", 0.0263, 0.7336, 0.8114], ["O", 0.0064, 0.6386, 0.6958], ["Ga", 0.4212, 0.5821, 0.8669], ["O", 0.663, 0.8235, 0.6518], ["O", 0.6985, 0.553, 0.8102], ["Ga", 0.8676, 0.5177, 0.6672], ["Ga", 0.9935, 0.8313, 0.9422], ["Sc", 0.8159, 0.8023, 0.6713], ["Sc", 0.1956, 0.7204, 0.8342], ["O", 0.9768, 0.1624, 0.9185], ["O", 0.7183, 0.414, 0.8548], ["O", 0.8876, 0.2563, 0.8669], ["Sc", 0.5617, 0.0961, 0.806], ["O", 0.3369, 0.6753, 0.8498], ["O", 0.1959, 0.8707, 0.8577], ["Ga", 0.17, 0.6829, 0.6717], ["O", 0.0892, 0.9889, 0.9166], ["O", 0.3384, 0.0448, 0.7079], ["Sc", 0.5344, 0.1633, 0.9285], ["O", 0.4757, 0.0214, 0.9633], ["O", 0.1739, 0.7017, 0.7491], ["O", 0.1406, 0.8289, 0.9651], ["Sc", 0.5359, 0.5411, 0.727], ["Ga", 0.1139, 0.2363, 0.8303], ["O", 0.539, 0.3285, 0.9096], ["O", 0.0559, 0.1997, 0.7041], ["Ga", 0.9908, 0.3972, 0.7897], ["Ga", 0.0785, 0.7636, 0.7727], ["O", 0.4738, 0.2271, 0.8117], ["Ga", 0.1401, 0.1646, 0.9363], ["O", 0.0914, 0.1481, 0.7564], ["O", 0.2894, 0.1359, 0.9599], ["O", 0.1795, 0.3829, 0.8557], ["O", 0.1631, 0.3264, 0.649], ["O", 0.5763, 0.253, 0.6953], ["Ga", 0.3115, 0.4849, 0.7914], ["O", 0.6643, 0.9883, 0.8072], ["O", 0.1657, 0.3219, 0.9604], ["O", 0.3497, 0.2364, 0.7525], ["O", 0.2005, 0.8483, 0.6505], ["O", 0.558, 0.1042, 0.7583], ["Sc", 0.3187, 0.492, 0.6732], ["Ga", 0.5672, 0.3951, 0.832], ["Ga", 0.3877, 0.3087, 0.8893], ["O", 0.8434, 0.4555, 0.914], ["Sc", 0.5065, 0.226, 0.735], ["O", 0.3218, 0.7986, 0.6974], ["O", 0.4148, 0.5935, 0.9066], ["O", 0.9889, 0.4722, 0.9592], ["O", 0.4627, 0.6526, 0.702], ["O", 0.9651, 0.9824, 0.9612], ["O", 0.693, 0.3665, 0.648], ["O", 0.8439, 0.8735, 0.8013], ["O", 0.6648, 0.6988, 0.7548], ["Ga", 0.2203, 0.1245, 0.7803], ["O", 0.877, 0.7511, 0.8552], ["O", 0.849, 0.1714, 0.6504], ["Ga", 0.5455, 0.6693, 0.9374], ["O", 0.1707, 0.5128, 0.7013], ["O", 0.3567, 0.6282, 0.9578], ["O", 0.3307, 0.666, 0.6505], ["O", 0.4591, 0.4356, 0.8578], ["O", 0.6476, 0.0116, 0.7015], ["Ga", 0.747, 0.7702, 0.8789], ["Sc", 0.5074, 0.8096, 0.8265], ["Ga", 0.3431, 0.0055, 0.6698], ["O", 0.1604, 0.0394, 0.8163], ["Ga", 0.9489, 0.0597, 0.7306], ["O", 0.1722, 0.5299, 0.7973], ["O", 0.4728, 0.4864, 0.6483], ["O", 0.3785, 0.3712, 0.701], ["Sc", 0.3142, 0.6468, 0.7321], ["O", 0.7008, 0.1832, 0.9097], ["O", 0.8547, 0.3679, 0.6918], ["Ga", 0.912, 0.1077, 0.8813], ["O", 0.2616, 0.317, 0.9126], ["O", 0.9017, 0.6648, 0.7566], ["O", 0.3532, 0.9903, 0.9137], ["Sc", 0.3177, 0.9047, 0.7371], ["O", 0.294, 0.135, 0.8733], ["O", 0.5437, 0.5209, 0.9587], ["Ga", 0.0262, 0.58, 0.9242], ["O", 0.0259, 0.5429, 0.6463], ["Ga", 0.2982, 0.9729, 0.9515], ["Ga", 0.9872, 0.8943, 0.8294], ["Sc", 0.6927, 0.5015, 0.9317], ["O", 0.9766, 0.998, 0.6513], ["O", 0.6671, 0.8427, 0.9565], ["O", 0.9839, 0.0662, 0.8484], ["Sc", 0.3409, 0.0604, 0.8406], ["O", 0.8105, 0.1517, 0.9607], ["O", 0.2573, 0.3052, 0.8031], ["O", 0.1954, 0.9485, 0.7639], ["O", 0.4849, 0.6447, 0.8009], ["O", 0.6005, 0.7379, 0.8545], ["Ga", 0.009, 0.1734, 0.6651], ["O", 0.0569, 0.7492, 0.9128], ["O", 0.6739, 0.3236, 0.9593], ["Sc", 0.7003, 0.1896, 0.6767], ["O", 0.8444, 0.664, 0.6488], ["O", 0.5678, 0.1195, 0.8504], ["O", 0.6868, 0.6595, 0.911], ["Ga", 0.6255, 0.9923, 0.7416], ["O", 0.4593, 0.8341, 0.7477], ["O", 0.3606, 0.1626, 0.6491], ["O", 0.5063, 0.007, 0.6524], ["O", 0.8029, 0.039, 0.7539], ["O", 0.1239, 0.4991, 0.9081], ["O", 0.7082, 0.6268, 0.7002], ["Ga", 0.6752, 0.6935, 0.7948], ["Ga", 0.2364, 0.2865, 0.7312], ["Ga", 0.8239, 0.0075, 0.9389], ["O", 0.8977, 0.8933, 0.7125], ["Ga", 0.7961, 0.4741, 0.7673], ["Ga", 0.87, 0.5695, 0.8352], ["O", 0.0228, 0.5576, 0.8523]]}, "definitions": "The barrier for holes is the channel's valence edge less the insulator's, and that for electrons is the insulator's conduction edge less the channel's. By our own rule, the glass's valence edge passes over one filled level for every 20 anions, which in oxides usually puts it 0.2 to 0.7 eV under the highest, and with nitrogen can put it further. Its conduction edge passes over up to as many empty levels that are spread over fewer than ten atoms.", "run_times": ["r²SCAN and HSE06 on the channel's crystal (4 atoms): 11 s on 16 vCPUs (Intel Xeon).", "melt, quench and vibrations of the glass with PET-MAD, 6 runs (115 atoms): 1,073 to 2,518 s each on 4 vCPUs (AMD EPYC, Intel Xeon).", "r²SCAN relaxation of the glass in the DFT code, 6 runs (115 atoms): 68 to 419 s each on 16 vCPUs (AMD EPYC, Intel Xeon).", "levels of the glass in the DFT code, once with HSE06 and twice with dielectric-dependent PBE0, 6 runs (115 atoms): 384 to 700 s each on 16 vCPUs (AMD EPYC, Intel Xeon).", "melt and quench of the insulator on the channel with PET-MAD, 10 runs (302 atoms): 812 to 4,090 s each on 16 vCPUs (AMD EPYC, Intel Xeon).", "r²SCAN relaxation of the stack in the DFT code, 10 runs (392 atoms): 371 to 760 s each on 16 vCPUs (AMD EPYC)."]}